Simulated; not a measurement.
{"formula": "LaAuTe2", "space_group": "Pm", "property": "orbital make-up of the electronic states", "method": {"name": "r²SCAN+rVV10, with Löwdin's projections of the states", "program": "our DFT code", "known_error": "In our tests on 61 crystals, our DFT code and VASP agreed within 0.05 eV on a centre and 1 point on a share nine times in ten, but another choice of orbitals often changes a share by 10 to 60% of itself, and typically moves a centre by 0.1 eV, or by 0.3 for an early metal's d and 0.7 for a metal's p."}, "notes": ["Our DFT code projects the states on free atoms' orbitals, made orthogonal by Löwdin's method, and our own script averages over energy, so counts and shares are approximate.", "A shell's centre is the mean energy of the middle 80% of its filled states, over all its element's atoms, and its marks are the means around their 10% and 90% points. Its count includes its share of the bonds, so a formally empty shell has one too.", "Energies are from the valence-band top, and states are counted down to −12 eV, or −17 for La 5d, Te 5s and Te 5p. A shell may have gaps between its marks, so its centre is a mean and needn't be a level. Weight in a distant band can pull a mark far out, and the centre too.", "The shares of the highest filled and the lowest empty state are means over any states that are degenerate with them. Those within 0.3 eV can differ, since a flatter band nearby can outweigh that state.", "The rest of the states lies in shells that aren't named, such as most elements' outer s, or in no orbital, as between the atoms. Most metals' empty p shells aren't projected on, so their neighbours' counts and shares take in part of that weight.", "The d shell of La is wide enough to take in part of the neighbours' states, so its weight in the filled states can be too high.", "The f shell of La is empty in the free atom, so its count is mixed in from other states, and its weight in the filled states depends much on the projection.", "r²SCAN puts the empty f levels of La too low, so their share of the lowest empty states can be too high.", "These states are calculated without spin–orbit coupling, which would split Au 5d and Te 5p.", "The remaining notes are on the crystal's structure and ground state.", "Without spin–orbit coupling, a narrow gap in r²SCAN+rVV10 of a compound of Sb, Te, Hg or Tl can be too wide as well as too narrow."], "values": {"filled_shells": {"La 5d": {"electrons_per_atom": 1.9, "centre_eV": null, "lower_mark_eV": null, "upper_mark_eV": -0.7}, "La 4f": {"electrons_per_atom": 0.2, "centre_eV": -1.61, "lower_mark_eV": -4.8, "upper_mark_eV": -0.4}, "Au 5d": {"electrons_per_atom": 9.7, "centre_eV": -4.57, "lower_mark_eV": -5.5, "upper_mark_eV": -2.7}, "Te 5s": {"electrons_per_atom": 1.8, "centre_eV": -11.08, "lower_mark_eV": -11.6, "upper_mark_eV": -7.3}, "Te 5p": {"electrons_per_atom": 4.4, "centre_eV": -2.44, "lower_mark_eV": -5.2, "upper_mark_eV": -0.6}}, "shares_within_0.3_eV_of_the_valence_band_top_percent": {"Te 5p": 72, "Au 5d": 10, "La 5d": 9, "La 4f": 5, "the rest": 3}, "shares_within_0.3_eV_of_the_conduction_band_bottom_percent": {"La 5d": 66, "Te 5p": 7, "La 4f": 3, "Au 5d": 3, "the rest": 20}, "shares_of_the_highest_filled_state_percent": {"Te 5p": 82, "Au 5d": 7, "La 4f": 6, "La 5d": 4, "the rest": 1}, "shares_of_the_lowest_empty_state_percent": {"La 5d": 82, "Au 5d": 7, "Te 5p": 4, "La 4f": 1, "the rest": 5}}, "structure": {"cell": {"a": 4.2, "b": 4.582, "c": 6.6, "beta": 107.2}, "sites": [["La", "1a", 0, 0, 0], ["Au", "1b", 0.404, 0.5, 0.7695], ["Te", "1a", 0.2533, 0, 0.5608], ["Te", "1b", 0.5957, 0.5, 0.1953]], "relaxed_in": "r²SCAN+rVV10", "starting_structure": "a calculated one from the Alexandria database"}, "ground_state": {"method": "r²SCAN+rVV10", "program": "our DFT code", "energy_above_hull_meV_per_atom": 129, "magnetic_order": "none"}, "notes_on_the_results": {"notes": ["Part of La 5d lies far down, among the s bands, which pull its lower mark down to −8.6 eV, and can pull its centre too, which comes out at −2.81 eV, so neither is given as a value.", "The remaining notes are on the crystal's structure and ground state.", "Another structure of this formula, one from OQMD in space group Pbcm, lies 104 meV per atom below the crystal."]}, "run_times": {"this_property": ["Our DFT code, r²SCAN+rVV10 single point with density of states (4 atoms, 245 k-points, 1,512-point k-mesh for the density of states): 27 s on 16 vCPUs (Intel Xeon)."]}}